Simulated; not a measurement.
{"formula": "C9H4S4", "space_group": "C2/c", "property": "orbital make-up of the electronic states", "method": {"name": "r²SCAN+rVV10, with Löwdin's projections of the states", "program": "our DFT code", "known_error": "In our tests on 61 crystals, our DFT code and VASP agreed within 0.05 eV on a centre and 1 point on a share nine times in ten, but another choice of orbitals often changes a share by 10 to 60% of itself, and typically moves a centre by 0.1 eV, or by 0.3 for an early metal's d and 0.7 for a metal's p."}, "notes": ["Our DFT code projects the states on free atoms' orbitals, made orthogonal by Löwdin's method, and our own script averages over energy, so counts and shares are approximate.", "A shell's centre is the mean energy of the middle 80% of its filled states, over all its element's atoms, and its marks are the means around their 10% and 90% points. Its count includes its share of the bonds, so a formally empty shell has one too.", "Energies are from the valence-band top, and states are counted down to −12 eV, or −17 for C 2p and S 3p. A shell may have gaps between its marks, so its centre is a mean and needn't be a level. Weight in a distant band can pull a mark far out, and the centre too.", "The shares of the highest filled and the lowest empty state are means over any states that are degenerate with them. Those within 0.3 eV can differ, since a flatter band nearby can outweigh that state.", "The rest of the states lies in shells that aren't named, such as most elements' outer s, or in no orbital, as between the atoms.", "The remaining notes are on the crystal's structure and ground state.", "In a crystal of molecules, the gap in r²SCAN+rVV10 was typically 35 to 45% narrower than by G₀W₀ in our tests."], "values": {"filled_shells": {"C 2p": {"electrons_per_atom": 3.1, "centre_eV": null, "lower_mark_eV": null, "upper_mark_eV": -1.6}, "H 1s": {"electrons_per_atom": 0.7, "centre_eV": -6.03, "lower_mark_eV": -10.0, "upper_mark_eV": -3.5}, "S 3p": {"electrons_per_atom": 4.0, "centre_eV": -3.71, "lower_mark_eV": -8.6, "upper_mark_eV": -0.5}}, "shares_within_0.3_eV_of_the_valence_band_top_percent": {"S 3p": 54, "C 2p": 45, "the rest": 1}, "shares_within_0.3_eV_of_the_conduction_band_bottom_percent": {"S 3p": 45, "C 2p": 44, "H 1s": 1, "the rest": 10}, "shares_of_the_highest_filled_state_percent": {"C 2p": 54, "S 3p": 45, "the rest": 2}, "shares_of_the_lowest_empty_state_percent": {"C 2p": 44, "S 3p": 43, "H 1s": 1, "the rest": 11}}, "structure": {"cell": {"a": 22.741, "b": 3.93, "c": 20.86, "beta": 104.09}, "sites": [["C", "8f", 0.0338, 0.1541, 0.4414], ["C", "8f", 0.0414, -0.0099, 0.3853], ["C", "8f", 0.0833, 0.2179, 0.4947], ["C", "8f", 0.0995, 0.1123, 0.8821], ["C", "8f", 0.1196, 0.2847, 0.8309], ["C", "8f", 0.1416, 0.1245, 0.4923], ["C", "8f", 0.1433, 0.4182, 0.2283], ["C", "8f", 0.1494, 0.04, 0.9359], ["C", "8f", 0.1811, 0.3346, 0.8455], ["H", "8f", 0.0112, 0.2323, 0.0562], ["H", "8f", 0.0026, 0.0596, 0.8444], ["H", "8f", 0.0767, 0.3436, 0.5387], ["H", "8f", 0.1798, 0.18, 0.5334], ["S", "8f", 0.0807, 0.4338, 0.7543], ["S", "8f", 0.1388, 0.25, 0.1548], ["S", "8f", 0.2115, 0.4679, 0.2877], ["S", "8f", 0.2183, 0.1766, 0.9217]], "relaxed_in": "r²SCAN+rVV10", "starting_structure": "a measured one from the Crystallography Open Database"}, "ground_state": {"method": "r²SCAN+rVV10", "program": "our DFT code", "energy_above_hull_meV_per_atom": 206, "magnetic_order": "none"}, "notes_on_the_results": {"notes": ["Part of C 2p lies far down, among the s bands, which pull its lower mark down to −12.8 eV, and can pull its centre too, which comes out at −5.98 eV, so neither is given as a value."]}, "run_times": {"this_property": ["Our DFT code, r²SCAN+rVV10 single point with density of states (68 atoms, 147 k-points, 588-point k-mesh for the density of states): 11 min on 16 vCPUs (Intel Xeon)."]}}